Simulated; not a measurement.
{"formula": "Sn5PTe4", "space_group": "Imm2", "property": "relaxed structure and formation energy", "method": {"name": "r²SCAN+rVV10", "program": "dft"}, "notes": ["A learned potential took the relaxation's first steps, and DFT finished it. No distortion of lower symmetry was looked for, except any that an order of spins or orbitals brings, so the crystal may be unstable against one.", "The values with spin–orbit coupling rest on a further run, with no atom moved. All the others leave it out.", "The hull is built from a list of measured and predicted phases of these elements, in the same method. Most of those were relaxed by a learned potential and then loosely by DFT, which in a few left the potential's cell as it was.", "The states at the Fermi level are averaged over about 0.1 eV.", "A label such as Sn1 counts that element's sites, in the structure's order.", "Our list of phases has no other structure of this formula, so none was compared."], "values": {"formation_energy_eV_per_atom": -0.181, "energy_above_hull_meV_per_atom": 59, "cohesive_energy_eV_per_atom": 3.27, "band_gap_eV": 0.0, "states_at_fermi_level_per_eV_per_atom": 0.37, "unenhanced_sommerfeld_coefficient_mJ_per_K2_per_mol_of_atoms": 0.86, "density_g_per_cm3": 6.3, "volume_Å3_per_atom": 29.9, "magnetic_order": "none", "formation_energy_with_spin_orbit_eV_per_atom": -0.171, "band_gap_with_spin_orbit_eV": 0.0, "states_at_fermi_level_with_spin_orbit_per_eV_per_atom": 0.37, "dimensions_of_bonding": 3, "is_polar": true, "nearest_neighbours_Å": {"Sn–P": 2.71, "Sn–Te": 3.04}, "neighbours": {"Sn1": "2 P at 2.75 Å (103° apart) and 2 Te at 3.11 Å [SnP₂Te₂, with angles of 95, 103 and 163°]", "Sn2": "6 Te at 3.07 to 3.18 Å [SnTe₆ octahedron, angles 86 to 93°]", "Sn3": "1 P at 2.71 Å and 5 Te (2 at 3.04, 2 at 3.23 and 1 at 3.45 Å) [SnPTe₅ octahedron, uneven bonds, angles 82 to 100°]", "P": "4 Sn (2 at 2.71 and 2 at 2.75 Å)", "Te1": "6 Sn at 3.04 to 3.23 Å", "Te2": "6 Sn at 3.07 to 3.45 Å"}, "shortest_distances_of_other_pairs_Å": {"Sn–Sn": 3.94}, "lowest_mixture_of_other_formulas": [{"formula": "SnTe", "space_group": "Fm-3m", "share_of_atoms": 0.8, "formation_energy_eV_per_atom": -0.283, "structure_is_from": "the Materials Project"}, {"formula": "SnP", "space_group": "P-3", "share_of_atoms": 0.2, "formation_energy_eV_per_atom": -0.064, "structure_is_from": "our own calculations"}], "energy_above_that_mixture_meV_per_atom": 59}, "structure": {"cell": {"a": 4.296, "b": 31.013, "c": 4.489}, "sites": [["Sn", "2a", 0, 0, 0], ["Sn", "4d", 0, 0.2017, 0.0894], ["Sn", "4d", 0, 0.413, 0.0739], ["P", "2b", 0, 0.5, 0.1174], ["Te", "4d", 0, 0.0992, 0.1032], ["Te", "4d", 0, 0.3019, 0.1003]], "relaxed_in": "r²SCAN+rVV10", "before_relaxation": {"source": "a calculated one from the Alexandria database", "space_group": "Imm2", "cell": {"a": 4.35, "b": 31.43, "c": 4.519}, "sites": [["Sn", "2a", 0, 0, 0], ["Sn", "4d", 0, 0.2022, 0.0934], ["Sn", "4d", 0, 0.4133, 0.0827], ["P", "2b", 0, 0.5, 0.1188], ["Te", "4d", 0, 0.0993, 0.1049], ["Te", "4d", 0, 0.302, 0.102]]}}, "notes_on_the_results": {"notes": ["Through its 2 P and 2 Te, Sn1 shares edges with 4 Sn, and corners with 8 Sn (Sn–P/Te–Sn 89 to 170°). Through its 6 Te, Sn2 shares edges with 12 Sn, and corners with 6 Sn (Sn–Te–Sn 170 to 177°). Through its 1 P and 5 Te, Sn3 shares edges with 10 Sn, and corners with 8 Sn (Sn–Te/P–Sn 89 to 177°).", "The formation energy is relative to grey Sn, black P (measured enthalpies usually start from red P or else from white P, which lies higher) and trigonal Te.", "No moments survive from a start with parallel spins. The first, coarse run had moments, which died in the relaxation."], "on_the_method": {"known_error": "On compounds with a large volume per atom in our tests, it missed measured formation enthalpies by 0.06 eV per atom and volumes by 1.7% on average. Its competing phases and elements may have used any of our builds. Put on one zero, their energies agreed within 0.13 meV per atom in nine of ten, but about one magnetic run in fifty ended in another state."}}, "run_times": {"relaxation_and_ground_state": ["The learned potential PET-MAD, first guess at the structure, which DFT may not use (10 atoms): 18 s on 4 vCPUs (AMD EPYC).", "r²SCAN+rVV10 single point, 2 runs (10 atoms): 10 s (120 k-points, light settings) and 16 s (48 k-points, spin-polarised) on 4 vCPUs (AMD EPYC).", "r²SCAN+rVV10 single point, 2 runs (10 atoms): 11 s (120 k-points, spin-polarised, light settings) and 13 s (288 k-points) on 16 vCPUs (AMD EPYC).", "r²SCAN+rVV10 relaxation, 3 runs (10 atoms): from 36 s (288 k-points, 5 steps) to 48 s (144 k-points, spin-polarised, 7 steps) on 16 vCPUs (AMD EPYC), summing to 2.0 min.", "r²SCAN+rVV10 single point with band energies (10 atoms, 192 k-points, bands at 156 k-points): 23 s on 16 vCPUs (AMD EPYC).", "r²SCAN+rVV10 single point with density of states (10 atoms, 81 k-points, 648-point k-mesh for the density of states): 17 s on 16 vCPUs (AMD EPYC).", "r²SCAN+rVV10+SOC single point with density of states (10 atoms, 81 k-points, 648-point k-mesh for the density of states): 49 s on 16 vCPUs (AMD EPYC).", "Together these used 66 vCPU-minutes."]}}